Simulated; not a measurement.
{"formula": "C18H28N4O8", "space_group": "P-1", "property": "spin–orbit splittings at the band edges", "method": {"name": "r²SCAN with spin–orbit coupling", "program": "dft", "known_error": "In our tests on 11 semiconductors with no atom heavier than tellurium, r²SCAN's split-off energies were typically 5% under the measured ones (in Carrier and Wei, arXiv:cond-mat/0403409), while its gaps are usually too narrow, and its spin splittings have had only one test against measurement (Sakano et al., arXiv:1205.3005)."}, "notes": ["The bands, and so the gap, were made self-consistent with spin–orbit coupling, with no atom moved.", "The crystal has an inversion, which with time reversal keeps every level twofold, so no band's spins are split.", "Coordinates of k are in the reciprocal axes of the conventional cell.", "The remaining notes are on the crystal's structure and ground state.", "The gap in r²SCAN+rVV10 is typically 20 to 30% too narrow, by our tests."], "structure": {"cell": {"a": 5.329, "b": 7.882, "c": 12.554, "alpha": 76.95, "beta": 81.79, "gamma": 85.89}, "sites": [["C", "2i", 0.1525, 0.3231, 0.4085], ["C", "2i", 0.2048, 0.4053, 0.9039], ["C", "2i", 0.2417, 0.9022, 0.882], ["C", "2i", 0.2735, 0.7685, 0.2676], ["C", "2i", 0.3147, 0.8972, 0.7621], ["C", "2i", 0.3702, 0.198, 0.3839], ["C", "2i", 0.3869, 0.3476, 0.8176], ["C", "2i", 0.4208, 0.6863, 0.3452], ["C", "2i", 0.4307, 0.1955, 0.262], ["H", "1a", 0, 0, 0], ["H", "1g", 0, 0.5, 0.5], ["H", "2i", 0.0279, 0.4526, 0.8712], ["H", "2i", 0.0945, 0.8398, 0.2737], ["H", "2i", 0.1684, 0.2977, 0.9751], ["H", "2i", 0.1641, 0.8307, 0.7384], ["H", "2i", 0.2257, 0.4642, 0.6746], ["H", "2i", 0.2816, 0.5111, 0.9312], ["H", "2i", 0.2811, 0.1341, 0.235], ["H", "2i", 0.31, 0.0308, 0.7129], ["H", "2i", 0.3228, 0.0678, 0.4332], ["H", "2i", 0.3408, 0.7919, 0.0894], ["H", "2i", 0.3964, 0.6705, 0.4332], ["H", "2i", 0.4332, 0.3291, 0.2133], ["H", "2i", 0.4634, 0.7666, 0.5852], ["O", "2i", 0.0044, 0.6285, 0.6576], ["O", "2i", 0.0533, 0.0074, 0.9023], ["O", "2i", 0.1448, 0.3745, 0.4994], ["O", "2i", 0.3557, 0.8062, 0.9539], ["N", "2i", 0.3699, 0.3844, 0.7096], ["N", "2i", 0.3976, 0.7469, 0.1674]], "relaxed_in": "r²SCAN+rVV10", "starting_structure": "a measured one from the Crystallography Open Database"}, "values": {"r²SCAN_gap_without_the_coupling_eV": 5.08, "r²SCAN_gap_with_the_coupling_eV": 5.08, "valence_top_at": "zone-boundary point k = (0.5, 0.5, 0.5)", "conduction_bottom_at": "near k = (0.17, 0.25, 0.17)", "valence_spin_splitting_meV": 0, "valence_spin_splitting_coefficient_α_eV_Å": 0, "conduction_spin_splitting_meV": 0, "conduction_spin_splitting_coefficient_α_eV_Å": 0}, "ground_state": {"method": "r²SCAN+rVV10", "program": "dft", "energy_above_hull_meV_per_atom": 124, "magnetic_order": "none"}, "notes_on_the_results": {"notes": ["Without the coupling, neither edge is a threefold level that lies clear of the other bands, so no split-off energy is given.", "The remaining notes are on the crystal's structure and ground state.", "Its volume ends 8% smaller than in the measured structure from which it began. The calculation leaves out thermal and zero-point expansion."]}, "run_times": {"this_property": ["r²SCAN single point, 2 runs (58 atoms): 7 s (24 k-points) and 16 s (84 k-points) on 16 vCPUs (AMD EPYC).", "r²SCAN single point with band energies, 3 runs (58 atoms, 24 k-points): from 14 s (bands at 52 k-points) to 33 s (bands at 111 k-points) on 16 vCPUs (AMD EPYC), summing to 61 s.", "r²SCAN+SOC single point with band energies (58 atoms, 24 k-points, with a search for the band edges over many further k-points): 35 s on 16 vCPUs (AMD EPYC).", "Together these used 32 vCPU-minutes."]}}